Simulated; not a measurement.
{"formula": "Zr2Co3Si4", "space_group": "Cmce", "property": "electric field gradients and quadrupole couplings", "method": {"name": "r²SCAN", "program": "dft", "known_error": "In our tests on 74 crystals, 83 quadrupole couplings of various elements lay typically 10% from the measured ones, and within 25% four times in five, though small ones can be far off."}, "notes": ["The gradients are for atoms at rest. Vzz is the tensor's principal value of largest size. A coupling is the size of eQVzz/h, for the isotope's tabulated quadrupole moment Q (Stone, IAEA, INDC(NDS)-0833, 2021). A site's number counts its element's sites in the structure's order.", "The remaining notes are on the crystal's structure and ground state.", "r²SCAN puts the magnetic metals Cr, Fe and Co too low in energy beside many of their compounds, so one that has been made can seem unstable, most of all where that element is among its competing phases."], "caution": "Some of these results are doubtful; see the notes after them.", "values": {"sites": {"Zr": {"Vzz_1e21_V_per_m2": -6.57, "asymmetry": 0.9, "isotope": "91Zr", "quadrupole_coupling_size_MHz": 27.9, "highest_NQR_line_MHz": 7.51}, "Co1": {"Vzz_1e21_V_per_m2": -3.54, "asymmetry": 0.47, "Vzz_axis": "at 37° to its shortest bond (to Si)", "isotope": "59Co", "quadrupole_coupling_size_MHz": 35.9, "highest_NQR_line_MHz": 7.51}, "Co2": {"Vzz_1e21_V_per_m2": -2.88, "asymmetry": 0.12, "Vzz_axis": "along b (towards a neighbouring Si)", "isotope": "59Co", "quadrupole_coupling_size_MHz": 29.3, "highest_NQR_line_MHz": 6.26}, "Si1": {"Vzz_1e21_V_per_m2": 3.55, "asymmetry": 0.14}, "Si2": {"Vzz_1e21_V_per_m2": -2.44, "asymmetry": 0.56}}}, "structure": {"cell": {"a": 5.179, "b": 13.657, "c": 6.763}, "sites": [["Zr", "8f", 0, 0.1059, 0.4007], ["Co", "4a", 0, 0, 0], ["Co", "8e", 0.25, 0.2695, 0.25], ["Si", "8e", 0.25, 0.4374, 0.25], ["Si", "8f", 0, 0.1807, 0.0189]], "relaxed_in": "r²SCAN", "starting_structure": "a calculated one from the Alexandria database"}, "ground_state": {"method": "r²SCAN", "program": "dft", "energy_above_hull_meV_per_atom": 21, "magnetic_order": "none"}, "notes_on_the_results": {"notes": ["By Löwdin's projections, Co1's d orbitals hold 8.04 electrons, and dxy + dx²−y² − (dxz + dyz)/2 − dz² is −0.08, with z along the axis of Vzz; Co2's d orbitals hold 8.01 electrons, and dxy + dx²−y² − (dxz + dyz)/2 − dz² is −0.02, with z along the axis of Vzz. These counts move charge from anions to cations, so they compare only between sites with like neighbours, and to about 0.03 electron. A positive imbalance makes Vzz more positive, but uneven p orbitals, which aren't counted, often outweigh it.", "At Zr, Si1 and Si2, a coarser mesh of k-points may change the gradient by up to a quarter, or by 0.04 × 10²¹ V/m² where it is small.", "Where the asymmetry is near 1, Vzz's sign and axis say little."]}, "run_times": {"this_property": ["r²SCAN single point with electric field gradients, 2 runs (18 atoms): 15 s (360 k-points) and 23 s (756 k-points) on 16 vCPUs (AMD EPYC).", "r²SCAN single point (18 atoms, 360 k-points): 13 s on 16 vCPUs (AMD EPYC).", "Together these used 14 vCPU-minutes."]}}